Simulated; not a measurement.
{"formula": "Nb3Fe8Zn", "space_group": "R3m", "property": "plasma frequency and Fermi velocity", "method": {"name": "r²SCAN", "program": "The DFT code and BoltzTraP2 26.3.1", "known_error": "In our tests on 28 metals, its plasma frequencies missed the measured ones by 13% in the median and were mostly too high, most of all in the magnets Fe and FeSn, at 1.7 and 2.6 times the measured."}, "notes": ["BoltzTraP2 interpolated the bands from 1030 irreducible k-points. The sums over the Fermi surface are at 300 K, without spin–orbit coupling. The plasma frequency is Drude's, unscreened. All electrons are taken to have one mean free path λ, which isn't calculated. Correlations that make electrons heavier are left out.", "These are the figures of the magnetic order that is given, and can change much with that order.", "The remaining notes are on the crystal's structure and ground state.", "r²SCAN puts the magnetic metals Cr, Fe and Co too low in energy beside many of their compounds, so one that has been made can seem unstable, most of all where that element is among its competing phases.", "r²SCAN can give a metal moments that are too large, or that the real one lacks, and can choose the wrong order."], "values": {"plasma_frequency_eV": 2.68, "rms_fermi_velocity_1e5_m_per_s": 2.11, "resistivity_times_mean_free_path_1e-16_ohm_m2": 16.3, "lowest_plasma_frequency_eV": 2.46, "highest_plasma_frequency_eV": 2.78, "resistivity_times_mean_free_path_along_best_axis_1e-16_ohm_m2": 14.9, "resistivity_times_mean_free_path_along_worst_axis_1e-16_ohm_m2": 20.1, "spin_polarisation_of_current_percent": 3}, "structure": {"cell": {"a": 4.826, "c": 23.717}, "sites": [["Nb", "3a", 0, 0, 0], ["Nb", "3a", 0, 0, 0.127], ["Nb", "3a", 0, 0, 0.5056], ["Fe", "3a", 0, 0, 0.3146], ["Fe", "3a", 0, 0, 0.8145], ["Fe", "9b", 0.1666, 0.8334, 0.3976], ["Fe", "9b", 0.1675, 0.8325, 0.8984], ["Zn", "3a", 0, 0, 0.6282]], "relaxed_in": "r²SCAN", "starting_structure": "a calculated one from the Alexandria database"}, "ground_state": {"method": "r²SCAN", "program": "dft", "energy_above_hull_meV_per_atom": 39, "magnetic_order": "ferrimagnetic"}, "notes_on_the_results": {"notes": ["The plasma frequency is 2.78 eV in the ab plane and 2.46 along c, with a root mean square of 2.68.", "The resistivity times λ is 14.9 × 10⁻¹⁶ Ω m² in the ab plane and 20.1 along c, with a harmonic mean of 16.3.", "The mean plasma frequency is 1.92 eV for the majority spin and 1.86 eV for the minority spin, which add in squares. In these sums the two spins have 0.46 and 0.36 states per eV and atom, with root-mean-square velocities of 2.03 and 2.21 × 10⁵ m/s. With one relaxation time, the current's spin polarisation is 3%, in favour of the majority spin."]}, "run_times": {"this_property": ["r²SCAN single point with band energies, 9 runs (12 atoms, 500 k-points, spin-polarised): from 30 s (bands at 58 k-points) to 77 s (bands at 320 k-points) on 16 vCPUs (AMD EPYC), summing to 8.8 min.", "BoltzTraP2, band interpolation and Boltzmann transport, 4 runs (12 atoms): from 5 s (16 bands, 58 irreducible k-points) to 11 s (17 bands, 1,030 irreducible k-points) on 4 vCPUs (Intel Xeon), summing to 29 s.", "Together these used 2.4 vCPU-hours."]}}